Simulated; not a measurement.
{"formula": "Sr2Rh4SbAs3", "space_group": "P-4m2", "property": "orbital make-up of the electronic states", "method": {"name": "r²SCAN, with Löwdin's projections of the states", "program": "our DFT code", "known_error": "In our tests on 61 crystals, our DFT code and VASP agreed within 0.05 eV on a centre and 1 point on a share nine times in ten, but another choice of orbitals often changes a share by 10 to 60% of itself, and typically moves a centre by 0.1 eV, or by 0.3 for an early metal's d and 0.7 for a metal's p."}, "notes": ["Our DFT code projects the states on free atoms' orbitals, made orthogonal by Löwdin's method, and our own script averages over energy, so counts and shares are approximate.", "A shell's centre is the mean energy of the middle 80% of its filled states, over all its element's atoms, and its marks are the means around their 10% and 90% points. Its count includes its share of the bonds, so a formally empty shell has one too.", "Energies are from the Fermi level, and states are counted down to −12 eV, or −17 for Sb 5s, Sb 5p, As 4s and As 4p. A shell may have gaps between its marks, so its centre is a mean and needn't be a level. Weight in a distant band can pull a mark far out, and the centre too.", "Densities of states are of both spins, and are converged to about 5%, except beside narrow peaks and in dips. Those at the Fermi level are averaged over about 0.1 eV, so beside a steep edge they take in its tail.", "The rest of the states lies in shells that aren't named, such as most elements' outer s, or in no orbital, as between the atoms. Most metals' empty p shells aren't projected on, so their neighbours' counts and shares take in part of that weight.", "The empty d shell of Sr is projected on for the shares, and not for the counts.", "The d shell of Sr is wide enough to take in part of the neighbours' states, so its weight at the Fermi level can be too high.", "These states are calculated without spin–orbit coupling, which would split Sb 5p.", "The remaining notes are on the crystal's structure and ground state.", "The magnetic orders were compared without spin–orbit coupling, which is strong on Rh, and can change which is lowest."], "caution": "The crystal's structure or ground state is in some doubt; see the notes after the results.", "values": {"filled_shells": {"Rh 4d": {"electrons_per_atom": 8.5, "centre_eV": -2.72, "lower_mark_eV": -4.9, "upper_mark_eV": -1.0}, "Sb 5s": {"electrons_per_atom": 1.6, "centre_eV": -10.1, "lower_mark_eV": -12.0, "upper_mark_eV": -4.4}, "Sb 5p": {"electrons_per_atom": 3.4, "centre_eV": -3.95, "lower_mark_eV": -6.8, "upper_mark_eV": -0.7}, "As 4s": {"electrons_per_atom": 1.7, "centre_eV": -11.84, "lower_mark_eV": -12.5, "upper_mark_eV": -6.8}, "As 4p": {"electrons_per_atom": 3.7, "centre_eV": -4.13, "lower_mark_eV": -5.7, "upper_mark_eV": -0.9}}, "states_at_the_fermi_level_per_eV_per_atom": 0.52, "mean_states_per_eV_per_atom_in_ranges_from_the_fermi_level": {"−1.5 to 0 eV": 0.6, "−0.3 to 0 eV": 0.56, "0 to 0.3 eV": 0.55, "0 to 1.5 eV": 0.46}, "shares_at_the_fermi_level_percent": {"Rh 4d": 49, "As 4p": 21, "Sr 4d": 13, "Sb 5p": 7, "As 4s": 3, "Sb 5s": 1, "the rest": 5}, "states_at_the_fermi_level_per_eV_per_atom_of_its_element": {"Sr 4d": 0.34, "Rh 4d": 0.63, "Sb 5s": 0.075, "Sb 5p": 0.37, "As 4s": 0.052, "As 4p": 0.36}}, "structure": {"cell": {"a": 4.381, "c": 10.196}, "sites": [["Sr", "2g", 0, 0.5, 0.2464], ["Rh", "1a", 0, 0, 0], ["Rh", "1b", 0.5, 0.5, 0], ["Rh", "2g", 0, 0.5, 0.6317], ["Sb", "1c", 0.5, 0.5, 0.5], ["As", "1d", 0, 0, 0.5], ["As", "2g", 0, 0.5, 0.8753]], "relaxed_in": "r²SCAN", "starting_structure": "a calculated one from the Alexandria database"}, "ground_state": {"method": "r²SCAN", "program": "our DFT code", "energy_above_hull_meV_per_atom": 70, "magnetic_order": "ferromagnetic", "kind_of_order_is_decided_in_this_method": false}, "notes_on_the_results": {"notes": ["Within 1.5 eV of the Fermi level the density of states, per eV and atom and averaged over about 0.1 eV, is highest (0.73) at −1.45 eV. Within 1.5 eV of the Fermi level it is lowest (0.28) at +1.05 eV.", "The remaining notes are on the crystal's structure and ground state.", "The magnetic order is undecided, since the lowest states are too close to rank with confidence. DFT often gives a metal weak moments that the real one lacks, so this one's may not be real."]}, "run_times": {"this_property": ["Our DFT code, r²SCAN single point with density of states, 2 runs (10 atoms, 256 k-points, 1,575-point k-mesh for the density of states, spin-polarised): 72 to 77 s each on 16 vCPUs (AMD EPYC).", "Of these, the runs added for the analysis of the shells (methods run: r²SCAN) used 19 vCPU-minutes.", "Of these, the runs added for the analysis of the Fermi level (methods run: r²SCAN) used 21 vCPU-minutes.", "A calculation may also rest on runs that weren't added for it."]}}